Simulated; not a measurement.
{"formula": "Pt12In3Bi", "space_group": "P4/mmm", "property": "optical response and colour of a metal", "method": {"name": "r²SCAN", "program": "dft", "known_error": "In our tests on 21 metals, its reflectance near 633 nm missed the measured one by 4 percentage points in the median, but by 19 to 28 in copper, TiN and AuAl₂, and in an earlier test by 38 in VN."}, "notes": ["The spectrum is that of independent particles, without local fields or spin–orbit coupling. The free electrons' damping isn't calculated, but taken as 0.1 eV. The transitions between bands are smeared by 0.1 eV, and their lifetimes, which would smooth peaks and dips, are left out.", "A reflectance is a flat surface's at normal incidence, and the colour is that of its mirror reflection in daylight. They and ε are means over polarisations. The film is free-standing and has that mean ε, and the sunlight is AM1.5G. The sphere is far smaller than the wavelength, and a value for a range is a mean over photon energy.", "The lowest plasmon is taken as the first energy at which ε₁ rises through zero with an ε₂ under 2, or under 5 if that zero is sharp. The strongest peak of energy loss can lie far higher. Over 8 eV ε₁ often grazes zero, so the plasmon can be many eV wide, and another zero could have counted. Its energy hasn't been tested against measurement."], "values": {"unscreened_plasma_energy_of_free_electrons_eV": 2.64, "least_unscreened_plasma_energy_over_polarisations_eV": 1.79, "polarisation_of_plasmon_and_onset": "across c", "lowest_plasmon_eV": 20.0, "interband_onset_eV": null, "reflectance_percent": {"450 nm": 61, "550 nm": 61, "633 nm": 64, "650 nm": 65}, "permittivity_at_633_nm": {"ε1": -3.5, "ε2": 36}, "interband_ε2": {"0.5 eV": 27, "0.75 eV": 26, "1 eV": 36, "1.25 eV": 42, "1.5 eV": 49, "2 eV": 35, "3 eV": 19, "5 eV": 6.8}, "plasmonic_quality_−ε1/ε2_at_633_nm": 0.1, "colour_CIELAB": {"L*": 83, "a*": 2, "b*": 1, "C*": 2}, "sunlight_absorbed_by_an_opaque_piece_percent": 38, "daylight_through_a_10_nm_film_percent": 14, "width_of_hyperbolic_range_eV": 0.0, "absorption_of_a_small_sphere_in_water_um2_per_um3": {"400 to 700 nm": 10, "700 to 1350 nm": 2.4}, "mean_interband_ε2_from_800_to_2500_nm": 36}, "structure": {"cell": {"a": 4.037, "c": 16.201}, "sites": [["Pt", "1a", 0, 0, 0], ["Pt", "1b", 0, 0, 0.5], ["Pt", "2g", 0, 0, 0.2467], ["Pt", "4i", 0, 0.5, 0.1227], ["Pt", "4i", 0, 0.5, 0.3682], ["In", "1c", 0.5, 0.5, 0], ["In", "2h", 0.5, 0.5, 0.2435], ["Bi", "1d", 0.5, 0.5, 0.5]], "relaxed_in": "r²SCAN", "starting_structure": "a calculated one from the Alexandria database"}, "ground_state": {"method": "r²SCAN", "program": "dft", "energy_above_hull_meV_per_atom": 15, "magnetic_order": "none"}, "notes_on_the_results": {"notes": ["The free electrons' plasma energy is 2.64 eV (3.0 across c and 1.8 along c). The plasmon is given for light polarised across c, where the crystal conducts best. That polarisation's ε₁ first rises through zero at 0.48 eV, but with an ε₂ of 34 that is too damped to count as a plasmon. The lowest zero that is sharp, or has little loss, is the plasmon at 20.00 eV.", "Up to 8 eV, the mean ε₂ of the transitions between bands has a local peak of 51 at 1.6 eV. For light polarised across c, the ε₂ of the transitions between bands is already over 1 at 0.3 eV, the lowest energy that is looked at, so no onset is given. A clear window, in which it stays under 1 just above the plasmon, is looked for only where the plasmon lies under 5 eV.", "The absorption of a small sphere of it in water has no strong, clear peak between 0.5 and 5 eV, but rises to 68 μm² per μm³ by 5 eV. The sphere's plasmon needs ε₁ near −3.5 and a small ε₂.", "From 6.16 eV to 6.48 eV, ε₁ is negative for one polarisation and positive for another, and that is the widest of several such stretches. But to count as hyperbolic it has to be larger in size than ε₂ in both, and no such range is 0.05 eV wide. Within that stretch it comes nearest at 6.19 eV, where ε is 0.16 + 7.2i across c and −0.21 + 7.9i along c."]}, "run_times": {"this_property": ["r²SCAN single point with independent-particle optics (16 atoms, 256 k-points, 128-point k-mesh for the optics, 277 bands, k·p interpolation between the k-points): 3.3 min on 4 vCPUs (AMD EPYC)."]}}